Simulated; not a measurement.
{"formula": "Ca4PdCu", "space_group": "C2/c", "property": "optical response and colour of a metal", "method": {"name": "r²SCAN", "program": "dft", "known_error": "In our tests on 21 metals, its reflectance near 633 nm missed the measured one by 4 percentage points in the median, but by 19 to 28 in copper, TiN and AuAl₂, and in an earlier test by 38 in VN."}, "notes": ["The spectrum is that of independent particles, without local fields or spin–orbit coupling. The free electrons' damping isn't calculated, but taken as 0.1 eV. The transitions between bands are smeared by 0.1 eV, and their lifetimes, which would smooth peaks and dips, are left out.", "A reflectance is a flat surface's at normal incidence, and the colour is that of its mirror reflection in daylight. They and ε are means over polarisations. The film is free-standing and has that mean ε, and the sunlight is AM1.5G. The sphere is far smaller than the wavelength, and a value for a range is a mean over photon energy.", "The lowest plasmon is taken as the first energy at which ε₁ rises through zero with an ε₂ under 2, or under 5 if that zero is sharp. The strongest peak of energy loss can lie far higher. Over 8 eV ε₁ often grazes zero, so the plasmon can be many eV wide, and another zero could have counted. Its energy hasn't been tested against measurement."], "structure": {"cell": {"a": 9.391, "b": 13.685, "c": 6.645, "beta": 125.03}, "sites": [["Ca", "8f", 0.1274, 0.178, 0.0993], ["Ca", "8f", 0.1994, 0.4404, 0.2613], ["Pd", "4e", 0, 0.0025, 0.25], ["Cu", "4e", 0, 0.6352, 0.25]], "relaxed_in": "r²SCAN", "starting_structure": "a calculated one from the Alexandria database"}, "values": {"unscreened_plasma_energy_of_free_electrons_eV": 3.05, "least_unscreened_plasma_energy_over_polarisations_eV": 2.64, "polarisation_of_plasmon_and_onset": "in the direction in which the crystal conducts best", "lowest_plasmon_eV": 9.69, "interband_onset_eV": null, "reflectance_percent": {"450 nm": 47, "550 nm": 71, "633 nm": 73, "650 nm": 73}, "permittivity_at_633_nm": {"ε1": -9.9, "ε2": 6.8}, "interband_ε2": {"0.5 eV": 90, "0.75 eV": 51, "1 eV": 29, "1.25 eV": 20, "1.5 eV": 14, "2 eV": 6.3, "3 eV": 3.6, "5 eV": 3.1}, "plasmonic_quality_−ε1/ε2_at_633_nm": 1.5, "colour_CIELAB": {"L*": 87, "a*": -6, "b*": 19, "C*": 20}, "sunlight_absorbed_by_an_opaque_piece_percent": 31, "daylight_through_a_10_nm_film_percent": 55, "width_of_hyperbolic_range_eV": 0.0, "absorption_of_a_small_sphere_in_water_um2_per_um3": {"400 to 700 nm": 52, "700 to 1350 nm": 5.3}, "mean_interband_ε2_from_800_to_2500_nm": 36}, "ground_state": {"method": "r²SCAN", "program": "dft", "energy_above_hull_meV_per_atom": 58, "magnetic_order": "none"}, "notes_on_the_results": {"notes": ["The free electrons' plasma energy is 3.05 eV (3.6 at 55° from c, 2.8 at 20° from a and 2.6 along b). The plasmon is given for light polarised in the direction in which the crystal conducts best. With the transitions between bands, the lowest plasmon lies at 9.69 eV, where that polarisation's ε₁ rises through zero and ε₂, with the free electrons' part, is 0.49.", "Up to 8 eV, the mean ε₂ of the transitions between bands has a local peak of 3.9 at 3.8 eV. For light polarised in the direction in which the crystal conducts best, the ε₂ of the transitions between bands is already over 1 at 0.3 eV, the lowest energy that is looked at, so no onset is given. A clear window, in which it stays under 1 just above the plasmon, is looked for only where the plasmon lies under 5 eV.", "At 633 nm, depending on the polarisation, the reflectance runs from 68 to 77%, a contrast of 8 points by the unrounded values.", "Between 0.5 and 5 eV, a small sphere of it in water absorbs with its most prominent peak at 2.64 eV, where its cross-section for each volume is 100 μm² per μm³ and ε is −3.7 + 2.6i for the polarisation that absorbs most. The sphere's plasmon needs ε₁ near −3.5 and a small ε₂.", "From 5.44 eV to 5.90 eV, ε₁ is negative for one polarisation and positive for another. But to count as hyperbolic it has to be larger in size than ε₂ in both, and no such range is 0.05 eV wide. Within that stretch it comes nearest at 5.80 eV, where ε is −1.2 + 2.7i at 48° from a and 0.17 + 2.8i at 13° from c."]}, "run_times": {"this_property": ["r²SCAN single point with independent-particle optics (12 atoms, 168 k-points, 84-point k-mesh for the optics, 224 bands, k·p interpolation between the k-points): 83 s on 16 vCPUs (AMD EPYC)."]}}